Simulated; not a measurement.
{"formula": "CoAs3", "space_group": "Im-3", "property": "a calculation that gave no result", "of": "the optical frequencies, with the atoms that move in each", "method": {"name": "lattice dynamics at Γ, starting from the crystal as relaxed in r²SCAN-L", "program": "VASP 6.6.1", "in_general": "The harmonic frequencies at the zone centre of the primitive cell are calculated in the ground state's own method and magnetic order, for a metal or an insulator. They leave out the longitudinal shift, anharmonicity and the rest of the zone, so they can't show that a crystal is stable. Against 15 or more crystals' measurements, r²SCAN's and HSE06's highest frequency was typically 2 or 3% off, more if soft. Our DFT code gives the force constants, or VASP the forces on displaced atoms, from which our own scripts take them. The scripts impose the crystal's symmetry and the acoustic sum rule, and find the modes."}, "notes": ["Its times may leave out other runs that it had begun."], "structure": {"cell": {"a": 8.256}, "sites": [["Co", "8c", 0.25, 0.25, 0.25], ["As", "24g", 0, 0.1504, 0.3418]], "relaxed_in": "r²SCAN-L", "starting_structure": "a measured one from the Crystallography Open Database"}, "notes_on_the_results": {"notes": ["The electrons did not reach self-consistency in VASP."]}, "run_times": {"this_calculation": ["VASP, r²SCAN-L forces in one displaced cell for Γ phonons, 4 runs (16 atoms, 7×7×7 k-mesh): 38 min to 1.8 h each on 16 vCPUs, summing to 4.8 h.", "VASP, r²SCAN-L forces in one displaced cell for Γ phonons, with its SCF unconverged (16 atoms, 7×7×7 k-mesh): 2.7 h on 16 vCPUs (AMD EPYC).", "Together these used 121 vCPU-hours."]}}